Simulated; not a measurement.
{"formula": "Zr3In7", "space_group": "C2/m", "property": "relaxed structure and formation energy", "method": {"name": "r²SCAN", "program": "dft", "known_error": "On alloys and other crystals with few anions or none in our tests, it missed measured formation enthalpies by 0.05 eV per atom and volumes by 1.5% on average. Its competing phases and elements may have used any of our builds. Put on one zero, their energies agreed within 0.13 meV per atom in nine of ten, but about one magnetic run in fifty ended in another state."}, "notes": ["A learned potential took the relaxation's first steps, and DFT finished it. No distortion of lower symmetry was looked for, except any that an order of spins or orbitals brings, so the crystal may be unstable against one.", "The hull is built from a list of measured and predicted phases of these elements, in the same method. Most of those were relaxed by a learned potential and then loosely by DFT, which in a few left the potential's cell as it was.", "In our tests the cohesive energies of 22 transition metals missed by 0.4 eV per atom on average, and a compound carries its elements' errors in proportion.", "The states at the Fermi level are averaged over about 0.1 eV.", "A label such as Zr1 counts that element's sites, in the structure's order.", "The formation energy is relative to ω-Zr (lower in r²SCAN than its usual form) and tetragonal In.", "Our list of phases has no other structure of this formula, so none was compared."], "structure": {"cell": {"a": 16.448, "b": 4.326, "c": 6.327, "beta": 99.05}, "sites": [["Zr", "2a", 0, 0, 0], ["Zr", "4i", 0.1884, 0, 0.594], ["In", "2c", 0, 0, 0.5], ["In", "4i", 0.2081, 0, 0.1082], ["In", "4i", 0.3928, 0, 0.7087], ["In", "4i", 0.4049, 0, 0.2037]], "relaxed_in": "r²SCAN", "before_relaxation": {"source": "a calculated one from the Alexandria database", "space_group": "C2/m", "cell": {"a": 16.509, "b": 4.369, "c": 6.353, "beta": 99.22}, "sites": [["Zr", "2a", 0, 0, 0], ["Zr", "4i", 0.1886, 0, 0.5928], ["In", "2c", 0, 0, 0.5], ["In", "4i", 0.2079, 0, 0.1075], ["In", "4i", 0.3926, 0, 0.7085], ["In", "4i", 0.4048, 0, 0.2032]]}}, "values": {"formation_energy_eV_per_atom": -0.362, "energy_above_hull_meV_per_atom": 13, "cohesive_energy_eV_per_atom": 3.75, "band_gap_eV": 0.0, "states_at_fermi_level_per_eV_per_atom": 0.44, "unenhanced_sommerfeld_coefficient_mJ_per_K2_per_mol_of_atoms": 1.03, "density_g_per_cm3": 8.05, "volume_Å3_per_atom": 22.23, "magnetic_order": "none", "dimensions_of_bonding": 3, "is_polar": false, "nearest_neighbours_Å": {"In–In": 3.01, "Zr–In": 3.05}, "neighbours": {"Zr1": "12 In at 3.07 to 3.38 Å [cuboctahedron]", "Zr2": "10 In at 3.05 to 3.33 Å and 2 Zr at 3.31 Å [cuboctahedron]", "In1": "4 Zr (2 at 3.06 and 2 at 3.16 Å) and 8 In (4 at 3.12 and 4 at 3.20 Å) [cuboctahedron]", "In2": "7 In at 3.01 to 3.30 Å and 5 Zr at 3.14 to 3.38 Å [cuboctahedron]", "In3": "5 Zr (2 at 3.05, 2 at 3.19 and 1 at 3.33 Å) and 7 In at 3.06 to 3.29 Å [cuboctahedron]", "In4": "4 Zr (2 at 3.05 and 2 at 3.07 Å) and 8 In at 3.11 to 3.30 Å [cuboctahedron]"}, "lowest_mixture_of_other_formulas": [{"formula": "Zr2In5", "space_group": "P4/mbm", "share_of_atoms": 0.7, "formation_energy_eV_per_atom": -0.363, "structure_is_by_analogy": true}, {"formula": "ZrIn2", "space_group": "I4_1/amd", "share_of_atoms": 0.3, "formation_energy_eV_per_atom": -0.4, "structure_is_from": "the Materials Project"}], "energy_above_that_mixture_meV_per_atom": 13}, "notes_on_the_results": {"notes": ["The relaxed crystal is itself among the listed phases, one from Alexandria.", "No lower state came from starting with parallel or opposed spins."]}, "run_times": {"relaxation_and_ground_state": ["The learned potential PET-MAD, first guess at the structure, which DFT may not use (10 atoms): 15 s on 4 vCPUs (AMD EPYC).", "r²SCAN single point, 5 runs (10 atoms): from 14 s (48 k-points, spin-polarised) to 15 s (192 k-points, light settings) on 4 vCPUs (AMD EPYC), summing to 71 s.", "r²SCAN single point, 9 runs: from 6 s (10 atoms, 162 k-points, spin-polarised, light settings) to 20 s (20 atoms, 96 k-points, spin-polarised, light settings) on 16 vCPUs (AMD EPYC), summing to 1.7 min.", "r²SCAN relaxation, 2 runs (10 atoms): 16 s (200 k-points, 7 steps) and 17 s (450 k-points, 4 steps) on 16 vCPUs (AMD EPYC).", "r²SCAN single point with band energies (10 atoms, 200 k-points, bands at 316 k-points): 12 s on 16 vCPUs (AMD EPYC).", "Together these used 45 vCPU-minutes."]}}